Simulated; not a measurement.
{"formula": "Sc4CN", "space_group": "C2/m", "property": "orbital make-up of the electronic states", "method": {"name": "r²SCAN, with Löwdin's projections of the states", "program": "our DFT code", "known_error": "In our tests on 61 crystals, our DFT code and VASP agreed within 0.05 eV on a centre and 1 point on a share nine times in ten, but another choice of orbitals often changes a share by 10 to 60% of itself, and typically moves a centre by 0.1 eV, or by 0.3 for an early metal's d and 0.7 for a metal's p."}, "notes": ["Our DFT code projects the states on free atoms' orbitals, made orthogonal by Löwdin's method, and our own script averages over energy, so counts and shares are approximate.", "A shell's centre is the mean energy of the middle 80% of its filled states, over all its element's atoms, and its marks are the means around their 10% and 90% points. Its count includes its share of the bonds, so a formally empty shell has one too.", "What a shell has below the lowest energy that is counted, as in the 2s bands of N, O and F, is left out, so its count can be short.", "Energies are from the Fermi level, and states are counted down to −12 eV. A shell may have gaps between its marks, so its centre is a mean and needn't be a level. Weight in a distant band can pull a mark far out, and the centre too.", "Densities of states are of both spins, and are converged to about 5%, except beside narrow peaks and in dips. Those at the Fermi level are averaged over about 0.1 eV, so beside a steep edge they take in its tail.", "The rest of the states lies in shells that aren't named, such as most elements' outer s, or in no orbital, as between the atoms. Most metals' empty p shells aren't projected on, so their neighbours' counts and shares take in part of that weight.", "The d shell of Sc is wide enough to take in part of the neighbours' states, so its weight in the filled states and at the Fermi level can be too high."], "caution": "The crystal's structure or ground state is in some doubt; see the notes after the results.", "structure": {"cell": {"a": 10.98, "b": 3.276, "c": 5.663, "beta": 99.91}, "sites": [["Sc", "4i", 0.1127, 0, 0.3727], ["Sc", "4i", 0.3852, 0, 0.1302], ["C", "2a", 0, 0, 0], ["N", "2d", 0, 0.5, 0.5]], "relaxed_in": "r²SCAN", "starting_structure": "a calculated one from the Alexandria database"}, "values": {"filled_shells": {"Sc 3d": {"electrons_per_atom": 1.7, "centre_eV": -2.05, "lower_mark_eV": -5.4, "upper_mark_eV": -0.3}, "C 2p": {"electrons_per_atom": 3.5, "centre_eV": -2.57, "lower_mark_eV": -3.8, "upper_mark_eV": -1.5}, "N 2p": {"electrons_per_atom": 4.3, "centre_eV": -4.17, "lower_mark_eV": -4.8, "upper_mark_eV": -2.8}}, "states_at_the_fermi_level_per_eV_per_atom": 0.47, "mean_states_per_eV_per_atom_in_ranges_from_the_fermi_level": {"−1.5 to 0 eV": 0.52, "−0.3 to 0 eV": 0.43, "0 to 0.3 eV": 0.68, "0 to 1.5 eV": 0.72}, "shares_at_the_fermi_level_percent": {"Sc 3d": 92, "C 2p": 1, "N 2p": 1, "the rest": 6}, "states_at_the_fermi_level_per_eV_per_atom_of_its_element": {"Sc 3d": 0.65, "C 2p": 0.036, "N 2p": 0.018}}, "ground_state": {"method": "r²SCAN", "program": "our DFT code", "energy_above_hull_meV_per_atom": 7, "magnetic_order": "none"}, "notes_on_the_results": {"notes": ["Within 1.5 eV of the Fermi level the density of states, per eV and atom and averaged over about 0.1 eV, is highest (1.07) at +1.05 eV. It stays above half of that from +0.63 to +1.38 eV. Within 1.5 eV of the Fermi level it is lowest (0.30) at the lower end of that range.", "The remaining notes are on the crystal's structure and ground state.", "The crystal's relaxation moved far from the starting structure."]}, "run_times": {"this_property": ["Our DFT code, r²SCAN single point with density of states (6 atoms, 847 k-points, 5,292-point k-mesh for the density of states): 2.5 min on 4 vCPUs (Intel Xeon)."]}}